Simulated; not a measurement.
{"formula": "La4Cu6MnS10", "space_group": "P-1", "property": "vacancy", "of": {"defect": "Mn vacancy", "charge": 0}, "method": {"name": "r²SCAN supercell, relaxed in a fixed cell", "program": "dft", "known_error": "In 25 pure metals the vacancy's energy was 0.3 eV from the measured one on average and up to 1.1 eV off, and five vacancies other than O's in compounds with a gap were 0.2 to 1.1 eV too low; no alloy or metallic compound was checked, and of magnetic compounds only two oxides, whose O vacancies were 0.3 and 0.9 eV too high."}, "notes": ["It is in an antiferromagnetic supercell of 84 atoms that repeats every 10.8 Å.", "In the compound the chemical potential of Mn is at most its element's, and wherever it is lower, the vacancy costs less by as much.", "This functional tends to spread holes that may really be localised, with a distortion and a deep level, and no starting structure was made to localise a single one.", "Only the neutral defect was calculated, though in a crystal with a gap a charged one may cost less.", "The remaining notes are on the crystal's structure and ground state.", "r²SCAN can choose the wrong magnetic order, or give one to a crystal that really has none."], "caution": "Some of these results are doubtful; see the notes after them.", "structure": {"cell": {"a": 6.604, "b": 7.301, "c": 8.822, "alpha": 83.56, "beta": 74.3, "gamma": 89.86}, "sites": [["La", "2i", 0.2234, 0.426, 0.6722], ["La", "2i", 0.4421, 0.0899, 0.2523], ["Cu", "2i", 0.057, 0.8391, 0.5492], ["Cu", "2i", 0.1671, 0.4041, 0.0734], ["Cu", "2i", 0.2764, 0.7039, 0.1543], ["Mn", "1a", 0, 0, 0], ["S", "2i", 0.0293, 0.9142, 0.283], ["S", "2i", 0.1802, 0.4069, 0.3315], ["S", "2i", 0.1804, 0.6924, 0.9187], ["S", "2i", 0.372, 0.2056, 0.9258], ["S", "2i", 0.41, 0.7707, 0.4997]], "relaxed_in": "r²SCAN", "starting_structure": "a measured one from the Crystallography Open Database"}, "values": {"formation_energy_with_its_atom_put_in_its_element_eV": 2.14, "the_same_with_no_atom_moved_eV": 2.56, "element_as": "antiferromagnetic δ-Mn (space group Im-3m, lower in r²SCAN than its usual form)", "change_of_net_moment_muB": null}, "ground_state": {"method": "r²SCAN", "program": "dft", "energy_above_hull_meV_per_atom": 6, "magnetic_order": "antiferromagnetic"}, "notes_on_the_results": {"notes": ["Relaxing moves the nearest atoms: 6 S by 0.11 Å outwards on average.", "It has a net moment of 3.94 μB. This cell's electrons don't divide between the spins in whole numbers, as a lone defect's would, so its moment is unsure. The crystal's gap in r²SCAN is 1.77 eV, and the vacancy leaves 2.0 holes in the valence band or near it. Electrons or holes crowd the band of so small a cell, and an estimate of that, 0.02 eV, has been taken off the energy.", "A learned potential (PET-OMat) gave DFT its first guess, and found no other low minimum by pushing the atoms around this vacancy. Seven further starting structures for DFT had a new bond between two of the vacancy's anions, or one anion moved into the empty site. Those gave no clearly lower form. Also relaxed: the same site from a starting structure with an anion in the empty site, 1.19 eV higher (its largest move is Cu's 1.66 Å and its shortest new contact is S–S at 2.18 Å).", "The remaining notes are on the crystal's structure and ground state.", "Without a U, the gap in r²SCAN of a compound with moments on an open d shell can be several times too narrow."]}, "run_times": {"this_property": ["The learned potential PET-OMat, relaxations of a supercell with a vacancy (83 atoms, 1 defect position): 52 s on 16 vCPUs (AMD EPYC).", "r²SCAN relaxation in a fixed cell, 9 runs (4 k-points, spin-polarised): from 44 s (84 atoms, 5 steps) to 4.3 min (83 atoms, 18 steps) on 16 vCPUs (AMD EPYC), summing to 24 min.", "r²SCAN single point, 11 runs (spin-polarised): from 13 s (42 atoms, 8 k-points) to 69 s (83 atoms, 12 k-points) on 16 vCPUs (AMD EPYC), summing to 7.9 min.", "Together these used 8.7 vCPU-hours.", "Its runs, timed or not, include those on the perfect crystal, but not any shared ones behind its element's energy."]}}